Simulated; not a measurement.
{"formula": "ZrCr2", "space_group": "I4_1/amd", "property": "the elastic constants, and the bulk, shear and Young's moduli", "method": {"name": "small strains, starting from the crystal as relaxed in r²SCAN", "program": "VASP 6.6.1", "run_in": "r²SCAN", "as_run": ["VASP strained the relaxed crystal, in r²SCAN."], "in_general": "The cell is strained slightly along each independent direction, its atoms are relaxed, and the elastic constants are read from the stresses, in the ground state's own method and magnetic order. The moduli are Hill's means for a dense polycrystal at 0 K. They say how a perfect crystal gives at first, and nothing of when it yields or breaks. Our DFT code, VASP or ABINIT gives the forces and stresses, and our own scripts fit the constants to them. Outside our DFT code they also relax the atoms, and they correct VASP's stress for its cutoff."}, "notes": ["VASP strained the relaxed crystal, in r²SCAN."], "caution": "Some of these results are doubtful; see the notes after them.", "values": {"bulk_modulus_in_GPa": null, "shear_modulus_in_GPa": null, "Young's_modulus_in_GPa": null}, "structure": {"origin_choice": 2, "cell": {"a": 5.378, "c": 6.943}, "sites": [["Zr", "4a", 0, 0.75, 0.125], ["Cr", "8d", 0, 0, 0.5]], "relaxed_in": "r²SCAN", "starting_structure": "a measured one from the Crystallography Open Database"}, "notes_on_the_results": {"notes": ["Stiffness: no reliable result. A strained cell lies 1.7 meV per atom lower than it would if its stress were linear in the strain, so the stresses give no reliable elastic constants. That can happen where a strain lets an open shell's orbitals or spins settle into another state, or where the crystal is near an instability.", "A linear fit to the stresses all the same gives, in GPa, C₁₁ = 170, C₁₂ = 27.1, C₁₃ = 40.9, C₃₃ = 154, C₄₄ = 38.1, C₆₆ = 49.3 (atoms relaxed under strains of about 2%, x along a and y in the plane of a and b). Hill's mean of those gives a bulk modulus of 79.1 GPa and a shear modulus of 49.3 GPa. These numbers may be far off, and don't count as results."]}, "run_times": {"this_calculation": ["The learned potential PET-OMat, finite-difference Hessian to precondition DFT's relaxation, 5 runs (6 atoms): 1 to 8 s each on 4 vCPUs (Intel Xeon), summing to 33 s.", "VASP, r²SCAN relaxation in a fixed cell for the elastic constants, 5 runs (6 atoms, 13×13×13 k-mesh, spin-polarised): from 6.2 min (1 step) to 78 min (3 steps) on 32 vCPUs, summing to 3.6 h.", "Together these used 114 vCPU-hours."]}}